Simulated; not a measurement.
{"formula": "Si2(CN2)N2", "space_group": "Aea2", "property": "point defect", "of": {"defect": "N vacancy", "site": ["N", "8b", 0.0286, 0.0856, 0.0551]}, "method": {"name": "DD-RSH-CAM supercell at one k-point, with the atoms relaxed from where r²SCAN left them after a search in PBEsol, and corrected for its size, with r²SCAN's changes of energy in a larger supercell of 168 atoms", "program": "VASP 6.6.1, with our DFT code for the band gap and the permittivities, and pydefect 0.10.1 for the correction", "known_error": "Seven anion vacancies' levels were 0.2 eV from measured ones on average; those tests had no larger supercell and no relaxation in the hybrid."}, "notes": ["Only the nearest neighbours are listed, so longer bonds may be left out. An element's sites are numbered in the order in which the structure lists them.", "The remaining notes are on the crystal's structure and ground state.", "The gap in r²SCAN is typically 20 to 30% too narrow, by our tests."], "structure": {"cell": {"a": 5.469, "b": 13.925, "c": 4.85}, "sites": [["Si", "8b", 0.0971, 0.2023, 0], ["C", "4a", 0, 0, 0.0489], ["N", "8b", 0.0286, 0.0856, 0.0551], ["N", "8b", 0.1257, 0.2281, 0.6543]], "relaxed_in": "r²SCAN", "starting_structure": "a calculated one from the Materials Project"}, "values": {"host_band_gap_eV": 7.46, "stable_charges": [1, 0, -1], "further_charges_may_be_stable": true, "transition_levels": [{"charges": "+1/0", "above_valence_band_eV": 3.9, "below_conduction_band_eV": 3.56}, {"charges": "0/-1", "above_valence_band_eV": 5.0, "below_conduction_band_eV": 2.46}], "capture_of_a_carrier": {"charge_before": 0, "captures": "hole", "zero_phonon_line_eV": 3.9, "relaxation_energy_eV": 1.77, "mean_phonon_energy_meV": 74, "huang_rhys_factor": 23.8, "classical_barrier_to_nonradiative_capture_eV": 0.64, "emission_peak_if_radiative_eV": 2.13, "emission_width_at_300_K_eV": 0.9}}, "ground_state": {"method": "r²SCAN", "program": "our DFT code", "energy_above_hull_meV_per_atom": 85, "magnetic_order": "none"}, "notes_on_the_results": {"notes": ["Charges from +3 to −1 were calculated, in a supercell of 84 atoms whose images lie 10.9 Å apart. There, at one mean-value k-point, away from Γ, VASP relaxed 26 defect structures with PBEsol, and then, with r²SCAN, the best at each charge that the defect held. A relaxation stops, often at its first step in the second functional, once it is predicted to gain under 4 meV more in the first or 8 meV in the second, and that gain is counted. One that runs out of steps may have up to 50 meV left. The size correction (after Kumagai and Oba) uses a static permittivity of 4.9 to 8.8 by axis. Each of two sites of N had its own search through the charges. The numbers here are for the site N1, on which the defect costs least in r²SCAN, to within 0.1 eV, in mid-gap.", "VASP then relaxed the perfect cell and three of the defect's structures in DD-RSH-CAM, on the same lattice. The perfect cell's atoms moved by up to 0.06 Å, which gained 0.23 eV, and the defect's structures were given the same moves beforehand. The valence-band top is the perfect cell's highest level, moved by r²SCAN's step from its k-point to the true top. The gap of 7.46 eV is DD-RSH-CAM's by our DFT code on r²SCAN's structure, plus the 0.02 eV by which relaxing widened it at the cell's k-point. DD-RSH-CAM's share of exact exchange falls from 100% at short range to 30% at long range, which is the inverse of the crystal's electronic permittivity, and is half way between at 0.4 Å.", "With r²SCAN, VASP also relaxed the states that are stable or nearly so in a larger supercell, of 168 atoms whose images lie 13.9 Å apart, and corrected them likewise. That changed their energies by +0.04 eV at +1, +0.02 eV at 0 and +0.03 eV at −1. DD-RSH-CAM wasn't run in that cell, and its energies at those charges are given the same changes.", "As the Fermi level rises through the gap, the defect's charge seems to go from +1 to 0, then −1. (+1/0) lies 3.90 eV above the valence-band top and 3.56 eV below the conduction-band bottom. (0/−1) lies 5.00 eV above the valence-band top and 2.46 eV below the conduction-band bottom.", "Counting from the valence-band top, the study from r²SCAN's energies, in HSE06's gap of 5.8 eV, has (+1/0) at 2.94 eV; (0/−1) at 3.94 eV. That puts (+1/0) 2.83 eV and (0/−1) 1.83 eV below HSE06's conduction-band bottom.", "At a charge of +1, its nearest C (at first 1.19 Å away) moves by under 0.05 Å on average. At a charge of 0, with one unpaired electron and 56% of the atoms' spin on one Si, its nearest C (at first 1.19 Å away) moves about 0.4 Å outwards. At a charge of −1, one C atom nearby moves 1.1 Å away from the site, and then has 1 N at 1.17 Å.", "The defect's own relaxation in DD-RSH-CAM gained 0.49 eV at +1, 0.13 eV at 0 and 0.13 eV at −1.", "At a charge of 0 the defect can capture a hole from the valence-band top, which frees 3.90 eV. The atoms then move, by 3.4 amu^½ Å in mass-weighted distance, and give 1.77 eV to phonons, so the emission peaks at 2.13 eV. Of that relaxation, 0.29 eV is the correction for the cell's size, mostly for the ions' polarisation beyond it. The motion and its forces are only those within the cell. By the forces that set off that motion, the phonons' mean energy is 74 meV, and so the Huang–Rhys factor is 24. That makes the band 0.85 eV wide at half its height in the cold, and 0.90 eV at 300 K. The two states' parabolas cross 0.64 eV up, which is the classical barrier to capture without light. Any error in DD-RSH-CAM's gap passes into these energies. Stiff modes rule the phonons' mean energy, so the Huang–Rhys factor is a lower bound. This hybrid's light wasn't checked against measurement.", "The levels on the other site are only for information, and are from r²SCAN's energies in the first supercell, counted from HSE06's valence-band top. On N2 it costs 1.76 eV more in mid-gap, and has (+1/0) at 2.53 eV; (0/−1) at 3.13 eV; (−1/−2) at 5.54 eV.", "The study in r²SCAN has these doubts, which the hybrid hasn't tested. A separate search, for the crystal's doping limits, found this defect lower in the first supercell, with a formation energy at the valence-band top of 18.36 eV at a charge of −3 and 24.38 eV at −4, though perhaps on another site. So a stable charge or a level may be missing or wrong here."]}, "run_times": {"this_property": ["Our DFT code, r²SCAN DFPT permittivity and Born charges with their ground state (14 atoms, 75 k-points, 75-point k-mesh for the density and further k-points of its own for the field's response): 8 s on 16 vCPUs (AMD EPYC).", "Our DFT code, RPA@r²SCAN dielectric matrix at one q-point with its ground state (14 atoms, 6 k-points, 770 empty bands, 150 eV screening cutoff): 28 s on 16 vCPUs (AMD EPYC).", "Our DFT code, DD-RSH-CAM single point (14 atoms, 36 k-points): 24 s on 16 vCPUs (AMD EPYC).", "Our DFT code, DD-RSH-CAM's screened stand-in single point with band energies (14 atoms, 36 k-points, bands at 5 k-points): 42 s on 16 vCPUs (AMD EPYC).", "Our DFT code, r²SCAN single point (14 atoms, 75 k-points): 8 s on 4 vCPUs (AMD EPYC).", "Our DFT code, HSE06 single point with band energies (14 atoms, 36 k-points, bands at 5 k-points): 26 s on 16 vCPUs (AMD EPYC).", "Our DFT code, r²SCAN single point with band energies (14 atoms, 144 k-points, bands at 4 k-points): 12 s on 4 vCPUs (AMD EPYC).", "Our DFT code, r²SCAN DFPT Γ-point phonons, permittivity and Born charges with their ground state (14 atoms, 75 k-points, 75-point k-mesh for the density and further k-points of its own for the field's response): 12 s on 16 vCPUs (AMD EPYC).", "pydefect, finite-size charge corrections, 32 runs: 1 to 4 s each on 4 vCPUs, summing to 77 s.", "Its runs, timed or not, include those on the perfect crystal, and the semilocal search for the defect's structures."]}}